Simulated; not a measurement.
{"formula": "CaLa4Bi5", "space_group": "Immm", "property": "plasma frequency and Fermi velocity", "method": {"name": "r²SCAN+rVV10", "program": "The DFT code and BoltzTraP2 26.3.1", "known_error": "In our tests on 28 metals, its plasma frequencies missed the measured ones by 13% in the median and were mostly too high, most of all in the magnets Fe and FeSn, at 1.7 and 2.6 times the measured."}, "notes": ["BoltzTraP2 interpolated the bands from 684 irreducible k-points. The sums over the Fermi surface are at 300 K, without spin–orbit coupling. The plasma frequency is Drude's, unscreened. All electrons are taken to have one mean free path λ, which isn't calculated. Correlations that make electrons heavier are left out."], "structure": {"cell": {"a": 4.68, "b": 6.607, "c": 23.288}, "sites": [["Ca", "2a", 0, 0, 0], ["La", "4i", 0, 0, 0.1983], ["La", "4i", 0, 0, 0.4015], ["Bi", "2d", 0.5, 0, 0.5], ["Bi", "4j", 0.5, 0, 0.0999], ["Bi", "4j", 0.5, 0, 0.3001]], "relaxed_in": "r²SCAN+rVV10", "starting_structure": "a calculated one from the Alexandria database"}, "values": {"plasma_frequency_eV": 2.2, "rms_fermi_velocity_1e5_m_per_s": 3.81, "resistivity_times_mean_free_path_1e-16_ohm_m2": 42.5, "lowest_plasma_frequency_eV": 1.87, "highest_plasma_frequency_eV": 2.36, "resistivity_times_mean_free_path_along_best_axis_1e-16_ohm_m2": 37.1, "resistivity_times_mean_free_path_along_worst_axis_1e-16_ohm_m2": 56.8}, "ground_state": {"method": "r²SCAN+rVV10", "program": "dft", "energy_above_hull_meV_per_atom": 47, "magnetic_order": "none"}, "notes_on_the_results": {"notes": ["The plasma frequency is 2.36 eV along a, 2.34 along b and 1.87 along c, with a root mean square of 2.20. On their own k-mesh, these sums have 0.46 states per eV and atom at the Fermi level.", "The resistivity times λ is 37.1 × 10⁻¹⁶ Ω m² along b, 38.3 along a and 56.8 along c, with a harmonic mean of 42.5.", "The remaining notes are on the crystal's structure and ground state.", "Spin–orbit coupling takes the ground state's density of states at the Fermi level from 0.45 to 0.30 per eV per atom."]}, "run_times": {"this_property": ["r²SCAN+rVV10 single point with band energies, 7 runs (10 atoms, 120 k-points): from 12 s (bands at 48 k-points) to 42 s (bands at 684 k-points) on 16 vCPUs (AMD EPYC), summing to 3.2 min.", "BoltzTraP2, band interpolation and Boltzmann transport, 4 runs (10 atoms): from 3 s (6 bands, 48 irreducible k-points) to 6 s (7 bands, 684 irreducible k-points) on 4 vCPUs (AMD EPYC), summing to 15 s.", "Together these used 52 vCPU-minutes."]}}